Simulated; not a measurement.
{"title": "Diffusion of Mo through TiN, by Ti vacancies", "series": ["Guests in TiN, on the Ti site", "Mo in conducting nitrides, on a metal's site"], "method": "Plane-wave PAW DFT in our DFT code, in a neutral periodic cell of the ideal crystal, of fixed size, at 0 K, with no zero-point energy or spin–orbit coupling. The learned potential PET-OMat-S 1.0 proposed starting structures, and gives none of the values. r²SCAN relaxed them with quicker settings: a 2×2×2 k-mesh, a smearing of 0.2 eV, coarser grids, larger cores for a host's late metals, and plane waves that fade out around 390 eV. r²SCAN's energies are single points at those structures, on a 6×6×6 mesh (interpolated from a coarser one) with that cutoff at 510 eV and a search for lower electronic and magnetic states, and are extrapolated from a smearing of 0.1 eV to none. PBEsol, RPBE and optB86b-vdW gave single points on the coarse mesh, with spin only where r²SCAN has moments and with those structures stretched to each one's own lattice, and take r²SCAN's correction for the mesh. HSE06 did likewise at r²SCAN's lattice, for r²SCAN's lowest form and highest saddle alone, though a hybrid on so coarse a mesh is unreliable in a conductor.", "search": "The potential found 3 forms and tried 16 paths between them. r²SCAN then made 4 relaxations, screened the saddles that could matter by single points, and made 3 climbing-image elastic bands, from bent starts. No saddle's vibrations were calculated. The search allows one vacancy, within 5.4 Å of the guest, and at most one host atom on a wrong site, so it leaves out clusters of vacancies. This is diffusion through the perfect lattice, while in a real film grain boundaries are often much faster.", "definitions": "The migration barrier is the highest saddle of the lowest path found on which the guest can travel without end, over the defect's lowest form. The pair has to travel as a whole, so the vacancy must also get round the guest, or leave it and come back. A binding energy is positive where the two attract. The activation energies are the highest saddle over the lone guest on its site, with and without the cost of making the vacancy, and hold at low temperature while few guests are paired. But where a vacancy costs less than the binding energy, most guests on these sites are paired in equilibrium, so the one with equilibrium vacancies counts from the pair, and equals the migration barrier. Clusters aren't allowed for. A guest that prefers another sort of site has to pay that difference too. A removed host atom goes to a reservoir at either of two limits. Each is where the host meets that pure element (hexagonal close-packed Ti; N₂ gas) or, if that comes first, where the other element's vacancies cost nothing. Each method has its own limits, which are named as in r²SCAN. These are outer bounds, which ignore antisites, the host's other compounds and any that the guest would form. A relaxation volume is by how much the defect would swell a free crystal, and directions are on the conventional cell's three axes.", "known_errors": "Against measurements, the main method's activation energies with equilibrium vacancies, taken at a pure element's chemical potential or midway between the two and not at these records' narrower limits, were 51% off on average (2.25 eV, and at worst 101% too high, for Mo in MoSi₂) for 10 cases in TiC, ZrC, NbC, NiAl, MoSi₂, TiSi₂, CoSi₂ and TiN, and 9 were too high. That misses our mark for the values. The other functionals erred alike. The cell's size and the search's limits explain a part. The rest, which wasn't tested, is probably that real samples are off stoichiometry, and diffuse by clusters of defects or along boundaries. So diffusion in a real film may be many decades faster. The barrier wasn't checked apart from the other terms. In tests, a final mesh 1.6 times as dense moved 9 barriers by 0.01 eV on average (0.4% of their size, and 0.03 eV at most), and 21 vacancies' formation energies by 0.03 eV on average (1.4% of their size, and 0.13 eV at most). Cells of twice the size moved 14 barriers by 0.09 eV on average (3.0% of their size, and 0.39 eV at most), and 12 vacancies' formation energies by 0.07 eV on average (2.3% of their size, and 0.29 eV at most). VASP in our DFT code's place moved 7 barriers by 0.01 eV on average (0.3% of their size, and 0.02 eV at most), and 4 vacancies' formation energies by 0.01 eV on average (0.3% of their size, and 0.02 eV at most). The search can miss a lower path or form. Of 53 routes that a test searched again, twice as hard and with other potentials, 4 ended with a saddle or a resting form over 0.1 eV lower, and 2 with one that much higher, by up to 23% of the barrier. Binding energies are less sure in proportion. The denser mesh moved 7 of them by 0.03 eV on average (9% of their size, and 0.06 eV at most), and the larger cells moved 10 by 0.04 eV (10%, and 0.14 eV at most).", "host": {"name": "TiN", "structure": "rock salt", "space_group": "Fm-3m (225)", "r²SCAN lattice constants, Å": [4.232, 4.232, 4.232], "r²SCAN bulk modulus, GPa": 296, "supercell": "128 sites, at least 11.97 Å from their images", "formation energy, eV per atom": {"r²SCAN": -1.95, "PBEsol": -1.93, "RPBE": -1.52, "optB86b-vdW": -1.94}, "r²SCAN mean Bader charges, e": {"Ti": 1.83, "N": -1.83}, "r²SCAN chemical potentials, in eV from the pure elements'": {"Ti-rich (where N vacancies cost nothing)": {"Ti": -0.89, "N": -3.01}, "N-rich (where Ti vacancies cost nothing)": {"Ti": -3.11, "N": -0.8}}}, "values": {"migration barrier, eV": {"r²SCAN": 4.23, "PBEsol": 4.42, "RPBE": 3.93, "optB86b-vdW": 4.26, "HSE06": 4.28}, "vacancy's formation energy, eV": {"against pure Ti": {"r²SCAN": 3.11, "PBEsol": 3.63, "RPBE": 2.75, "optB86b-vdW": 3.46}, "Ti-rich (where N vacancies cost nothing)": {"r²SCAN": 2.22, "PBEsol": 2.54, "RPBE": 1.76, "optB86b-vdW": 2.52}, "N-rich (where Ti vacancies cost nothing)": {"r²SCAN": 0.0, "PBEsol": 0.0, "RPBE": 0.0, "optB86b-vdW": 0.0}}, "activation energy with equilibrium vacancies, eV": {"Ti-rich (where N vacancies cost nothing)": {"r²SCAN": 6.31, "PBEsol": 6.83, "RPBE": 5.56, "optB86b-vdW": 6.65}, "N-rich (where Ti vacancies cost nothing)": {"r²SCAN": 4.23, "PBEsol": 4.42, "RPBE": 3.93, "optB86b-vdW": 4.26}}, "binding energy of the lowest pair, eV": {"r²SCAN": 0.13, "PBEsol": 0.13, "RPBE": 0.13, "optB86b-vdW": 0.12}, "activation energy at a fixed concentration of vacancies, eV": {"r²SCAN": 4.09, "PBEsol": 4.3, "RPBE": 3.79, "optB86b-vdW": 4.13}, "r²SCAN binding energy of a pair 5.18 Å apart, partly with the quicker settings, eV": 0.02, "the path's highest hop that moves the guest": {"in which": "the guest moves 2.88 Å", "its top over the lowest pair, eV": {"r²SCAN": 4.23, "PBEsol": 4.42, "RPBE": 3.93, "optB86b-vdW": 4.26, "HSE06": 4.28}}, "directions": "That barrier is for travel in all three dimensions.", "agreement": "r²SCAN, PBEsol, RPBE and optB86b-vdW put the migration barrier from 3.93 to 4.42 eV, a spread of 12% of r²SCAN's value."}, "rates": {"about": "Each is log₁₀ of a rate in s⁻¹, as ν exp(−E/kT) with that functional's energy. ν is 5.1 THz, the frequency in a sine-shaped well of the limiting hop's r²SCAN height, length and mass. That leaves out the entropy and the number of equivalent hops, which can add two or more decades, and an error of 0.1 eV is 0.75 decades at 400 °C.", "one pair's passages over the highest saddle": {"100 °C": {"r²SCAN": -44.4, "PBEsol": -47.0, "RPBE": -40.4, "optB86b-vdW": -44.8}, "400 °C": {"r²SCAN": -18.9, "PBEsol": -20.4, "RPBE": -16.7, "optB86b-vdW": -19.2}, "800 °C": {"r²SCAN": -7.1, "PBEsol": -8.1, "RPBE": -5.7, "optB86b-vdW": -7.3}}}, "the lowest form, in r²SCAN": {"form": "The guest is on a site of Ti, 0.08 Å from its centre. Empty site: Ti (4.3 Å from the guest).", "guest's nearest atoms' distances, Å": {"N": [2.15, 2.16, 2.16, 2.17, 2.17, 2.17]}, "guest's Bader charge, e": 1.45, "guest's Bader volume, Å³": 11.4, "guest's moment, μB": 0.0, "relaxation volume, Å³": -2.0, "atoms around the guest (x y z from it, Å)": "N -2.15 0.00 0.01; N 0.09 0.00 -2.16; N 0.09 -2.16 0.00; N 0.09 2.16 0.01; N 0.09 0.00 2.17; N 2.17 0.00 0.00; Ti -2.01 0.00 -2.08; Ti -2.01 -2.08 0.01; Ti -2.02 2.09 0.00; Ti -2.02 0.00 2.09; Ti 0.08 -2.10 -2.10; Ti 0.07 2.11 -2.10; Ti 0.08 2.11 2.11; Ti 0.07 -2.11 2.12; Ti 2.25 0.00 -2.05; Ti 2.25 2.05 0.00; Ti 2.25 -2.05 0.01; Ti 2.25 0.00 2.06"}, "the highest saddle, in r²SCAN": {"on a hop in which": "the guest moves 2.88 Å", "guest's nearest atoms' distances, Å": {"N": [1.89, 1.89, 2.16, 2.16]}, "guest's Bader charge, e": 1.58, "guest's Bader volume, Å³": 12.4, "guest's moment, μB": 0.0, "relaxation volume, Å³": 4.5, "atoms around the guest (x y z from it, Å)": "N -0.41 -1.31 1.30; N -0.41 1.30 -1.31; N 1.63 -1.00 -1.00; N 1.64 1.00 1.00; Ti 1.85 1.16 -1.16; Ti 1.85 -1.16 1.16; N -2.46 1.04 1.05; N -2.47 -1.05 -1.05; Ti -2.49 1.05 -1.05; Ti -2.49 -1.05 1.05; N -0.37 3.25 1.05; N -0.37 1.04 3.25; N -0.37 -1.05 -3.25; N -0.37 -3.25 -1.05; Ti -0.38 3.26 -1.04; Ti -0.38 -1.04 3.26; Ti -0.38 1.03 -3.26; Ti -0.38 -3.26 1.04"}, "path": {"about": "Energies here are r²SCAN's with the quicker settings, over form A, which is the lowest with the final ones. These hops can be repeated without end, and each round advances the guest by 1.5 Å along [0 1 -1] on average.", "forms": {"A": {"energy, eV": 0.0, "form": "The guest is on a site of Ti, 0.08 Å from its centre. Empty site: Ti (4.3 Å from the guest)."}, "B": {"energy, eV": 0.12, "form": "The guest is on a site of Ti, 0.04 Å from its centre. Empty site: Ti (5.2 Å from the guest)."}, "C": {"energy, eV": 0.02, "form": "The guest is on a site of Ti, 0.06 Å from its centre. Empty site: Ti (2.9 Å from the guest)."}}, "hops": [{"from": "A", "to": "B", "in which": "an atom of Ti moves 2.84 Å", "top, eV": 3.9}, {"from": "B", "to": "C", "in which": "an atom of Ti moves 2.84 Å", "top, eV": 3.85}, {"from": "C", "to": "C", "in which": "the guest moves 2.88 Å", "top, eV": 4.28}, {"from": "C", "to": "B", "in which": "an atom of Ti moves 2.84 Å", "top, eV": 3.85}, {"from": "B", "to": "A", "in which": "an atom of Ti moves 2.84 Å", "top, eV": 3.9}]}, "run_times": ["r²SCAN relaxation of the perfect supercell, in our DFT code (128 atoms): 56 s on 16 vCPUs (AMD EPYC).", "r²SCAN single points at the full cutoff, on the fine mesh with a search for lower electronic states, and on the coarse mesh, in our DFT code, 6 runs (127 to 128 atoms): 344 to 568 s each on 32 vCPUs (AMD EPYC, Intel Xeon).", "single points in PBEsol, RPBE, optB86b-vdW, in our DFT code, 4 runs (127 to 128 atoms): 116 to 928 s each on 8 vCPUs (AMD EPYC, Intel Xeon).", "relaxations of a reference crystal or molecule in each functional, in our DFT code, 8 runs (1 to 2 atoms): 6 to 13 s each on 8 vCPUs (AMD EPYC).", "a search for forms and paths with the learned potential PET-OMat-S 1.0, which only proposes structures (127 atoms): 232 s on 8 vCPUs (Intel Xeon).", "a stretch of the search for the lowest path, which is many r²SCAN relaxations and elastic bands, in our DFT code (127 atoms): 1,779 s on 16 vCPUs (AMD EPYC).", "single points in HSE06, in our DFT code (127 atoms): 56 s on one H200.", "a search for single sites' forms with the learned potential PET-OMat-S 1.0, which only proposes structures, 2 runs (127 to 128 atoms): 51 to 436 s each on 4 vCPUs (AMD EPYC, Intel Xeon).", "r²SCAN relaxations of one site, in our DFT code, 2 runs (127 to 128 atoms): 64 to 206 s each on 8 vCPUs (AMD EPYC)."]}